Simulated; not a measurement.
{"film": "amorphous Na₂Si₂O₅", "gas": "O₂", "method": "Plane-wave PAW DFT in VASP 6.6.1, at Γ, in fixed periodic cells with one neutral molecule or atom of the gas. The learned potential PET-MAD-S 1.6, with D3, proposed the sites and paths, and chose the optimiser's steps. It knows no spin, so it was shown N₂ in place of O₂. The search can therefore miss places where O₂ takes an electron from the film or reacts with it. Any structure here was then relaxed on r²SCAN+rVV10's own forces, with a cutoff of 400 eV and VASP's standard PAW datasets for most non-metals. Those settings also gave the vibrations, and leave multiple bonds such as N₂'s about 1% too long. Energies are single points at those structures, with more accurate datasets and a cutoff of 600 eV, in r²SCAN+rVV10, rev-vdW-DF2, PBE0-D3(BJ) and r²SCAN. The last lacks long-range dispersion, and any of them may prefer another site or path than the first's. O₂ is held in its triplet. Energies have no zero-point or thermal term, unless they say so.", "cells": "The film is modelled by 6 periodic cells, with no surface, which were chosen from 8 for a low energy, a wide gap and few dangling bonds. First the learned potential PET-MAD-S 1.6 quenched them from the melt at a median of about 70 K/ps, with springs to keep hot anions from pairing. r²SCAN, in an earlier build of our DFT code, then aged each by keeping whichever of over 100 local disturbances lowered it, and r²SCAN+rVV10 relaxed it to zero stress. This case tried 5 of them, with their atoms relaxed again in VASP.", "check_against_measurements": "This case has no verdict of its own. r²SCAN+rVV10's medians, with zero-point energy, were compared with measurements by marks that were set beforehand. For He, Ne, H₂, O₂, Ar and N₂ in plain, melt-quenched amorphous SiO₂ they're 0.07 eV from silica glass's heats of solution on average, and five bind too strongly. That passes the mark of 0.1 eV, but is 64% of their mean size, so it shows little more than that they're small. SiO₂ of ordinary density that was built by bond switching does the same.", "known_errors": "These are in r²SCAN+rVV10, with percentages of the values' mean size. A case's cells scatter by 0.12 eV (33%) on average, as a standard deviation, so a median of five is itself rough. In cells of 22 films, nearly all of light elements, eight k-points, relaxing at the final settings, or single points in a second code (our DFT code) each moved the value by at most 0.006 eV (under 2%) on average, as did eight copies of the cell with one molecule, in the learned potential. A harder search from another seed found a site more than 0.05 eV lower in 1 of 30 cells, by 0.38 eV (57% of that one).", "film_alone": {"atoms_in_a_cell": {"Na": 24, "O": 60, "Si": 24}, "density_g_per_cm3": 2.49, "median_gap_at_Γ_eV": {"r²SCAN+rVV10": 4.05, "rev-vdW-DF2": 3.43, "PBE0-D3(BJ)": 6.0, "r²SCAN": 4.17}}, "definitions": "A cell's energy of solution is that of moving one molecule or atom from the vacuum to the lowest site found in that cell, and is negative where it binds. The gas has to stay whole, with no new covalent bond, though it may bind to a metal's ion, and H₂O, NH₃, HF and H₂ to any cation. The potential relaxed it from dozens of starts in each cell, and r²SCAN+rVV10 from the lowest few of those. A real film also has rare sites that cells so small lack, which could hold the first of a gas more tightly. The gas's vibrations are harmonic, with the film held. One whose force constant is negative or under 0.05 eV/Å² is listed as soft, and is raised to that wherever it's used. The film's strain energy is that of its atoms as they stand, with the gas taken away, minus the relaxed film's. Two of the film's atoms count as bonded up to 0.33 Å beyond their covalent radii's sum, but not a metal to a metal, Si or Ge, nor two cations that only share an edge. A bond is listed as broken or made only if their distance also changes by more than 0.5 Å.", "cells_with_a_value": 5, "free_gas_in_r²SCAN+rVV10": {"bonds_Å": [1.224], "wavenumbers_per_cm": [1640]}, "median_energy_of_solution_eV": {"r²SCAN+rVV10": -0.15, "rev-vdW-DF2": -0.02, "PBE0-D3(BJ)": 0.06, "r²SCAN": 0.1}, "methods_with_dispersion_agree": {"on_the_sign": false, "spread_eV": 0.21, "as_a_percent_of_r²SCAN+rVV10's": 140}, "r²SCAN+rVV10's_median_with_the_gas's_zero-point_energy_eV": -0.11, "by_cell": {"cell 1": {"energy_above_the_free_gas_eV": {"r²SCAN+rVV10": -0.02, "rev-vdW-DF2": 0.21, "PBE0-D3(BJ)": 0.24, "r²SCAN": 0.24}, "r²SCAN+rVV10": {"zero-point_energy_above_the_free_gas's_eV": 0.04, "gas's_wavenumbers_per_cm": [60, 120, 140, 160, 200, 1590], "gas's_bonds_Å": [1.226], "nearest_contacts_Å": "O···Na 2.45, O···Na 2.48, O···Na 2.56, O···Na 2.56, O···O 2.66, O···O 2.79", "gas's_Bader_charge": -0.08, "gas's_share_of_its_free_spin": 0.97, "from_its_centre_to_the_untouched_film's_nearest_atom_Å": 2.32, "film's_largest_move_Å": "O 0.36", "film's_strain_energy_eV": 0.11, "film's_bonds_changed": "none", "gas's_atoms_from_its_centre_Å": "O 0.18 -0.27 0.52; O -0.18 0.27 -0.52", "film's_atoms_within_4_Å_of_that_centre": "Na -2.56 -0.05 -0.02; O 0.83 -2.01 -1.43; Na 0.06 2.63 0.20; Na 2.62 -0.93 0.13; O -1.81 1.78 1.18; Na -0.41 -2.55 1.53; O 2.65 0.63 -1.33; O 0.86 0.88 3.03; O -2.29 -2.35 0.10; O 0.83 2.36 -2.18; Si 1.94 1.17 -2.61; O 2.06 2.47 1.29; Na -1.08 -2.08 -2.60; Si 2.24 1.54 2.55; O 1.14 0.17 -3.58; O -0.40 -1.48 3.45; Na -2.46 0.30 2.89; Si 1.40 -3.39 -1.02; O 1.28 -3.69 0.62; O 3.25 0.22 2.27"}}, "cell 2": {"energy_above_the_free_gas_eV": {"r²SCAN+rVV10": -0.15, "rev-vdW-DF2": -0.02, "PBE0-D3(BJ)": 0.11, "r²SCAN": 0.12}, "r²SCAN+rVV10": {"zero-point_energy_above_the_free_gas's_eV": 0.04, "gas's_wavenumbers_per_cm": [70, 90, 110, 170, 200, 1570], "gas's_bonds_Å": [1.231], "nearest_contacts_Å": "O···Na 2.42, O···O 2.70, O···Na 2.74, O···Na 2.80, O···O 2.88, O···O 2.89", "gas's_Bader_charge": -0.09, "gas's_share_of_its_free_spin": 0.97, "from_its_centre_to_the_untouched_film's_nearest_atom_Å": 2.54, "film's_largest_move_Å": "O 0.14", "film's_strain_energy_eV": 0.05, "film's_bonds_changed": "none", "gas's_atoms_from_its_centre_Å": "O -0.05 0.61 0.05; O 0.05 -0.61 -0.05", "film's_atoms_within_4_Å_of_that_centre": "O 1.90 -0.18 1.86; Na -0.79 -1.52 -2.13; Na -0.78 -0.23 2.62; O -2.41 0.80 -1.73; O 1.43 -1.24 -2.49; Na 1.53 2.46 -1.23; O -2.71 -1.50 -0.65; O -1.67 -2.01 1.80; O -0.10 1.41 -2.94; O -3.10 0.72 0.81; Si 1.96 1.44 2.27; Si -1.44 1.94 -2.31; Si -3.36 0.02 -0.66; O 2.33 2.32 1.02; O -1.20 3.07 -1.08; O 0.54 1.73 3.01; Si -2.71 -2.49 0.71; O 2.65 -2.64 -0.58; Si 2.15 -1.49 2.78; O 3.07 1.07 -2.22; O 0.53 -3.85 0.67"}}, "cell 3": {"energy_above_the_free_gas_eV": {"r²SCAN+rVV10": -0.13, "rev-vdW-DF2": 0.04, "PBE0-D3(BJ)": 0.06, "r²SCAN": 0.1}, "r²SCAN+rVV10": {"zero-point_energy_above_the_free_gas's_eV": 0.03, "gas's_wavenumbers_per_cm": [50, 90, 100, 150, 160, 1590], "gas's_bonds_Å": [1.228], "nearest_contacts_Å": "O···Na 2.58, O···Na 2.70, O···O 2.73, O···O 2.74, O···O 2.83, O···O 2.95", "gas's_Bader_charge": -0.08, "gas's_share_of_its_free_spin": 0.98, "from_its_centre_to_the_untouched_film's_nearest_atom_Å": 2.37, "film's_largest_move_Å": "O 0.60", "film's_strain_energy_eV": 0.06, "film's_bonds_changed": {"broken": {"Na–O": 1}}, "gas's_atoms_from_its_centre_Å": "O 0.20 0.31 0.49; O -0.20 -0.31 -0.49", "film's_atoms_within_4_Å_of_that_centre": "Na 1.25 -1.61 1.86; O 2.69 -0.34 -0.70; O -1.85 1.71 -1.36; O -0.25 -2.80 0.61; Na -2.75 -0.40 -1.37; O -1.95 2.12 1.37; Si -1.79 2.72 -0.16; O 1.79 0.86 -2.89; Si 0.76 -3.40 -0.44; Si 2.93 0.87 -1.79; O 2.27 -2.86 0.12; O -0.44 3.68 -0.07; O 0.94 -0.16 3.58; Na -0.09 2.12 -3.05; O 0.59 -3.12 -2.00; Na 0.98 -1.28 -3.40; Na -2.29 -2.72 1.30; Si 3.32 -1.81 -0.52; O 1.12 2.44 2.82; O 3.03 2.30 -1.00"}}, "cell 4": {"energy_above_the_free_gas_eV": {"r²SCAN+rVV10": -0.32, "rev-vdW-DF2": -0.27, "PBE0-D3(BJ)": -0.17, "r²SCAN": -0.11}, "r²SCAN+rVV10": {"zero-point_energy_above_the_free_gas's_eV": 0.02, "gas's_wavenumbers_per_cm": [50, 50, 80, 120, 130, 1570], "gas's_bonds_Å": [1.228], "nearest_contacts_Å": "O···Na 2.55, O···Na 2.58, O···Na 2.72, O···O 3.07, O···Na 3.11, O···O 3.13", "gas's_Bader_charge": -0.07, "gas's_share_of_its_free_spin": 0.97, "from_its_centre_to_the_untouched_film's_nearest_atom_Å": 2.87, "film's_largest_move_Å": "Na 1.47", "film's_strain_energy_eV": 0.03, "film's_bonds_changed": {"broken": {"Na–O": 2}, "made": {"Na–O": 1}}, "gas's_atoms_from_its_centre_Å": "O -0.34 0.33 -0.39; O 0.34 -0.33 0.39", "film's_atoms_within_4_Å_of_that_centre": "Na -0.06 -2.85 0.50; Na 1.45 1.62 -1.97; Na -1.37 2.60 0.29; O 0.32 2.28 2.17; O 0.25 -1.79 -2.61; O 1.02 3.09 -0.30; O -2.04 -2.31 1.20; Na 1.61 0.64 3.05; O -0.18 0.65 -3.49; O -3.36 -0.97 -0.82; Si -3.30 -1.50 0.74; Si 1.06 3.37 1.27; O -3.50 -0.16 1.71; Na -1.46 1.45 3.33; O 2.61 -1.40 2.58; O 3.22 0.10 -2.36"}}, "cell 5": {"energy_above_the_free_gas_eV": {"r²SCAN+rVV10": -0.26, "rev-vdW-DF2": -0.13, "PBE0-D3(BJ)": -0.04, "r²SCAN": 0.0}, "r²SCAN+rVV10": {"zero-point_energy_above_the_free_gas's_eV": 0.03, "gas's_wavenumbers_per_cm": [70, 80, 100, 110, 150, 1590], "gas's_bonds_Å": [1.227], "nearest_contacts_Å": "O···Na 2.62, O···Na 2.68, O···O 2.75, O···Na 2.76, O···O 2.90, O···O 2.93", "gas's_Bader_charge": -0.06, "gas's_share_of_its_free_spin": 0.98, "from_its_centre_to_the_untouched_film's_nearest_atom_Å": 2.8, "film's_largest_move_Å": "O 0.12", "film's_strain_energy_eV": 0.02, "film's_bonds_changed": "none", "gas's_atoms_from_its_centre_Å": "O -0.23 0.45 -0.35; O 0.23 -0.45 0.35", "film's_atoms_within_4_Å_of_that_centre": "Na 0.21 -2.60 -1.23; O 2.05 -1.47 -1.45; O -1.69 0.35 2.37; Na 2.85 0.34 0.74; Na -0.16 3.01 0.15; O -3.01 -0.79 0.30; O 2.08 2.53 -0.09; O -1.92 -1.88 -1.90; Si -2.61 -0.88 1.87; O -1.70 -2.18 2.10; O -2.39 2.37 -0.84; O 0.94 2.36 -2.45; Na 0.38 -1.53 3.16; O 2.47 -1.11 2.42; Si -3.22 -1.15 -1.27; Si 2.34 2.35 -1.64; O -0.45 2.73 2.49; O -1.44 1.55 -3.12; Si -1.82 1.97 2.66; O 3.16 0.95 -1.87; Si 2.89 -0.58 -2.45; O -0.01 -3.72 0.95; O -0.36 -1.01 -3.72; Si -2.77 1.72 -2.28"}}}, "run_times": ["r²SCAN+rVV10 relaxation and vibrations of the free gas, in VASP (2 atoms): 442 s on 16 vCPUs (AMD EPYC).", "single points in r²SCAN+rVV10, then rev-vdW-DF2, then r²SCAN, then PBE0-D3(BJ), in VASP, 16 runs (2 to 110 atoms): 340 to 3,961 s each on 16 vCPUs (AMD EPYC, Intel Xeon).", "r²SCAN+rVV10 relaxation of the film alone, in VASP, 13 runs (108 atoms): 309 to 1,765 s each on 16 vCPUs (AMD EPYC, Intel Xeon).", "the search for sites and paths with the learned potential PET-MAD-S 1.6, 5 runs (110 atoms): 3,926 to 9,411 s each on 16 vCPUs (AMD EPYC, Intel Xeon).", "r²SCAN+rVV10 relaxation of the gas at a site, in VASP, 15 runs (110 atoms): 757 to 2,533 s each on 16 vCPUs (AMD EPYC, Intel Xeon).", "r²SCAN+rVV10 search for the saddle at a top, in VASP, 31 runs (110 atoms): 891 to 6,855 s each on 16 vCPUs (AMD EPYC, Intel Xeon).", "r²SCAN+rVV10 relaxations from both sides of the highest top, in VASP, 5 runs (110 atoms): 3,451 to 7,561 s each on 16 vCPUs (AMD EPYC, Intel Xeon).", "single points in r²SCAN+rVV10, in VASP, 10 runs (108 atoms): 243 to 524 s each on 16 vCPUs (AMD EPYC, Intel Xeon).", "r²SCAN+rVV10 vibrations of the gas in the held film, in VASP, 10 runs (110 atoms): 1,322 to 3,363 s each on 16 vCPUs (AMD EPYC, Intel Xeon)."]}